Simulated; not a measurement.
{"formula": "Fe2RhCu", "space_group": "P4/mmm", "property": "relaxed structure and formation energy", "method": {"name": "r²SCAN", "program": "dft", "known_error": "On magnetic metals in our tests, it missed measured formation enthalpies by 0.08 eV per atom and volumes by 2% on average. Its competing phases and elements may have used any of our builds. Put on one zero, their energies agreed within 0.13 meV per atom in nine of ten, but about one magnetic run in fifty ended in another state."}, "notes": ["A learned potential took the relaxation's first steps, and DFT finished it. No distortion of lower symmetry was looked for, except any that an order of spins or orbitals brings, so the crystal may be unstable against one.", "The hull is built from a list of measured and predicted phases of these elements, in the same method. Most of those were relaxed by a learned potential and then loosely by DFT, which in a few left the potential's cell as it was.", "In our tests the cohesive energies of 22 transition metals missed by 0.4 eV per atom on average, and a compound carries its elements' errors in proportion.", "The states at the Fermi level are averaged over about 0.1 eV.", "The formation energy is relative to ferromagnetic bcc Fe, fcc Rh and fcc Cu.", "Our list of phases has no other structure of this formula, so none was compared.", "r²SCAN puts the magnetic metals Cr, Fe and Co too low in energy beside many of their compounds, so one that has been made can seem unstable, most of all where that element is among its competing phases. In our tests, the formation energies of CoSb, Co₂P, Zr₂Co, HfCo₂, FeGe, FeSi and Cr₃Si lay about 0.1 to 0.2 eV per atom above measured ones, but those of Pt's alloys with Cr or Fe (CrPt₃, FePt, FePt₃ and Fe₃Pt) lay about as far below.", "The calculation leaves out spin–orbit coupling, which is strong on Rh, and can change or remove the moments, and with them the order and any gap.", "r²SCAN can give a metal moments that are too large, or that the real one lacks, and can choose the wrong order."], "structure": {"cell": {"a": 3.673, "c": 3.718}, "sites": [["Fe", "2e", 0, 0.5, 0.5], ["Rh", "1a", 0, 0, 0], ["Cu", "1c", 0.5, 0.5, 0]], "relaxed_in": "r²SCAN", "before_relaxation": {"source": "a calculated one from the Alexandria database", "space_group": "P4/mmm", "cell": {"a": 3.689, "c": 3.747}, "sites": [["Fe", "2e", 0, 0.5, 0.5], ["Rh", "1a", 0, 0, 0], ["Cu", "1c", 0.5, 0.5, 0]]}}, "values": {"formation_energy_eV_per_atom": -0.043, "energy_above_hull_meV_per_atom": 104, "cohesive_energy_eV_per_atom": 4.71, "band_gap_eV": 0.0, "states_at_fermi_level_per_eV_per_atom": 0.58, "unenhanced_sommerfeld_coefficient_mJ_per_K2_per_mol_of_atoms": 1.38, "density_g_per_cm3": 9.21, "volume_Å3_per_atom": 12.54, "magnetic_order": "ferromagnetic", "kind_of_order_is_decided_in_this_method": true, "net_moment_μB_per_formula_unit": 6.95, "dimensions_of_bonding": 3, "is_polar": false, "nearest_neighbours_Å": {"Fe–Fe": 2.6, "Rh–Cu": 2.6}, "neighbours": {"Fe": "4 Fe at 2.60 Å, 4 Rh at 2.61 Å and 4 Cu at 2.61 Å [cuboctahedron]", "Rh": "4 Cu at 2.60 Å and 8 Fe at 2.61 Å [cuboctahedron]", "Cu": "4 Rh at 2.60 Å and 8 Fe at 2.61 Å [cuboctahedron]"}, "shortest_distances_of_other_pairs_Å": {"Rh–Rh": 3.67, "Cu–Cu": 3.67}, "lowest_mixture_of_other_formulas": [{"formula": "Fe5Rh3", "space_group": "Cmmm", "share_of_atoms": 0.5, "formation_energy_eV_per_atom": -0.212, "structure_is_from": "Alexandria"}, {"formula": "Fe3Rh", "space_group": "P4/mmm", "share_of_atoms": 0.25, "formation_energy_eV_per_atom": -0.165, "structure_is_from": "Alexandria"}, {"formula": "Cu", "share_of_atoms": 0.25}], "energy_above_that_mixture_meV_per_atom": 104}, "run_times": {"relaxation_and_ground_state": ["The learned potential PET-OMat, first guess at the structure, which DFT may not use (4 atoms): 9 s on 4 vCPUs (AMD EPYC).", "r²SCAN single point, 12 runs: from 5 s (4 atoms, 192 k-points, spin-polarised) to 28 s (16 atoms, 216 k-points, spin-polarised, light settings) on 4 vCPUs (AMD EPYC), summing to 3.2 min.", "r²SCAN single point (16 atoms, 256 k-points, spin-polarised, light settings): 14 s on 16 vCPUs (AMD EPYC).", "r²SCAN relaxation (4 atoms, 686 k-points, spin-polarised, 6 steps): 18 s on 4 vCPUs (AMD EPYC).", "r²SCAN relaxation, 4 runs (spin-polarised): from 12 s (8 atoms, 384 k-points, 6 steps) to 18 s (4 atoms, 4,056 k-points, 5 steps) on 16 vCPUs (AMD EPYC), summing to 60 s.", "r²SCAN single point, 2 runs (spin-polarised, light settings): 21 s (8 atoms, 432 k-points) and 71 s (16 atoms, 6×6×6 k-mesh) on 4 vCPUs (AMD EPYC).", "r²SCAN single point with band energies (4 atoms, 4,056 k-points, bands at 370 k-points, spin-polarised): 11 s on 16 vCPUs (Intel Xeon).", "Together these used 43 vCPU-minutes."]}}